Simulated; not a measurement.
{"formula": "SrB2O4", "space_group": "Pbcn", "property": "point defect", "of": {"defect": "Ge on B's site"}, "method": {"name": "r²SCAN supercell at one k-point, searched from several starting structures in PBEsol, relaxed in VASP, given its energies by single points in our DFT code, corrected for its size, and set against HSE06's band edges", "program": "VASP 6.6.1 for the supercells' structures, with our DFT code for their energies, our DFT code for the band edges and the permittivity, and pydefect 0.10.1 for the correction", "known_error": "Twenty donors' levels were 0.15 eV from measured ones on average, but the seven deeper than 0.1 eV were 0.4 off and the worst 1.4; formation energies were 0.5 eV off for Schottky and Frenkel pairs, nearly all in halides, and a like calculation of neutral oxygen vacancies was 0.8 eV off. All those tests but the oxygen vacancies' had VASP's energies for the supercells, and not our DFT code's. The cells weren't relaxed again in our DFT code, which would usually change the energies only slightly. A capture's relaxation and emission peak are more sensitive to that."}, "notes": ["Charges from +1 to −1 were calculated, in a supercell of 112 atoms whose images lie 10.9 Å apart. There, at one mean-value k-point, away from Γ, VASP relaxed nine defect structures with PBEsol, and then, with r²SCAN, the best at each charge that the defect held. A relaxation stops, often at its first step in the second functional, once it is predicted to gain under 4 meV more in the first or 8 meV in the second, and that gain is counted. One that runs out of steps may have up to 50 meV left. The size correction (after Kumagai and Oba) uses a static permittivity of 5.4 to 7.4 by axis.", "The remaining notes are on the crystal's structure and ground state.", "A real form can lie above another if it is made at high pressure or temperature. DFT can also misrank two forms, as r²SCAN puts rutile above anatase, and hcp Co above bcc.", "The gap in r²SCAN is typically 20 to 30% too narrow, by our tests."], "caution": "Some of these results are doubtful; see the notes after them.", "structure": {"cell": {"a": 12.033, "b": 4.343, "c": 6.583}, "sites": [["Sr", "4c", 0, 0.2382, 0.25], ["B", "8d", 0.1943, 0.3305, 0.6262], ["O", "8d", 0.091, 0.2364, 0.5944], ["O", "8d", 0.2112, 0.3503, 0.1471]], "relaxed_in": "r²SCAN", "starting_structure": "a measured one from the Crystallography Open Database"}, "values": {"host_band_gap_eV": 6.83, "stable_charges": [1, -1], "further_charges_may_be_stable": true, "transition_levels": [{"charges": "+1/-1", "above_valence_band_eV": 3.3, "below_conduction_band_eV": 3.53}], "formation_energy_with_fermi_level_at_valence_band_top_eV": {"+1": -1.35, "0": 1.96, "-1": 5.25}, "formation_energy_with_fermi_level_in_mid_gap_eV": 1.84, "growth_for_these_energies": {"favours_the_defect": "most", "chemical_potentials_from_elements_at_0_K_eV": {"Ge": 0.0, "B": -2.47}, "in_equilibrium_with": ["elemental Ge", "solid SrGeO₃ from the Materials Project", "solid Sr₃Ge₂B₆O₁₆ from the Materials Project"]}, "capture_of_a_carrier": {"charge_before": 1, "captures": "electron", "zero_phonon_line_eV": 3.52, "relaxation_energy_eV": null, "mean_phonon_energy_meV": null, "huang_rhys_factor": null, "classical_barrier_to_nonradiative_capture_eV": null, "emission_peak_if_radiative_eV": null, "emission_width_at_300_K_eV": null}}, "ground_state": {"method": "r²SCAN", "program": "our DFT code", "energy_above_hull_meV_per_atom": 7, "magnetic_order": "none"}, "notes_on_the_results": {"notes": ["Aligned by the mean electrostatic potential, HSE06's valence-band top lies 0.86 eV below r²SCAN's, and its conduction-band bottom 0.35 eV above r²SCAN's, whose gap is 5.62 eV with the supercell's settings. Unless it is said below, a deep level stays put while those edges move, so its depth changes by that edge's shift.", "The formation energies and levels are from single points in our DFT code with r²SCAN, at the same k-point, on the structures that VASP relaxed: the perfect cell's and the defect's at charges of +1, 0 and −1. The elements' energies are our DFT code's too, as the chemical potentials are. The structures, the spins, the orbitals that decide which states count and the relaxation that follows a capture are VASP's. So are r²SCAN's own gap and band edges above, and the energy by which the perfect crystal traps a carrier, which therefore compares only roughly with the energies here.", "The level (+1/−1) takes more than one electron at once, but there the charge 0 lies 0.01 eV higher, so near that a negative U isn't shown.", "At a charge of +1, it has 4 O at 1.69 to 1.92 Å, where B had 3 O at 1.33 to 1.41 Å, and lies 0.6 Å off the site, and one O atom has moved 0.7 Å towards the defect's site. At a charge of −1, it has 3 O at 1.81 to 1.92 Å, where B had 3 O at 1.33 to 1.41 Å, and lies 0.7 Å off the site, and 2 O atoms have moved 0.6 to 0.7 Å off their sites.", "At a charge of +1 the defect can capture an electron from the conduction-band bottom, which frees 3.52 eV. The energy that the atoms then give to phonons is uncertain, since before they move the captured carrier may lie partly in a band, so it isn't given, and nor is what follows from it. Any error in HSE06's gap passes into these energies. This capture is at the level (+1/0), 3.31 eV above the valence-band top and 3.52 eV below the conduction-band bottom. That isn't among the levels above, since the state at a charge of 0 misses being stable by 0.01 eV where it comes nearest. In that state, with one unpaired electron and 66% of the atoms' spin on one Ge and one O, it has 3 O at 1.74 to 1.80 Å, where B had 3 O at 1.33 to 1.41 Å, and lies 0.5 Å off the site. The electron is taken from its band's edge, though by this method it first traps itself in this crystal, by 0.53 eV, which would lower the zero-phonon line by as much.", "O₂ is taken as no richer than at 1000 K and 1 bar, and all else is at 0 K. With the Fermi level less than 1.35 eV above the valence-band top, or less than 1.58 eV below the conduction-band bottom, its energy is below zero, so it would form until it had pushed the Fermi level back. The supercell's shape and volume were held, and the strain around this Ge reaches its images, so the formation energies may be too high or too low.", "Only the nearest neighbours are listed, so longer bonds may be left out. HSE06 often makes so wide a gap too narrow, by a few tenths of an eV or, in the widest, by over 2 eV, so levels may lie further from one edge or both than is given, and one just inside the true gap may be missed. The edges' error also passes into the formation energies of charged states, and of those with a shallow or localised carrier.", "The remaining notes are on the crystal's structure and ground state.", "The crystal lies 7 meV per atom above another structure of this formula, one built by analogy with a form of SrB₂S₄, in space group P2_1/c."]}, "run_times": {"this_property": ["Our DFT code, r²SCAN single point, 5 runs: from 12 s (28 atoms, 24 k-points) to 40 s (112 atoms, 1 k-point, spin-polarised) on 4 vCPUs (Intel Xeon), summing to 1.9 min.", "Our DFT code, HSE06 single point with band energies (28 atoms, 30 k-points, bands at 1 k-point): 88 s on 16 vCPUs (AMD EPYC).", "Our DFT code, r²SCAN single point with band energies (28 atoms, 64 k-points, bands at 4 k-points): 18 s on 4 vCPUs (AMD EPYC).", "Our DFT code, r²SCAN DFPT Γ-point phonons, permittivity and Born charges with their ground state (28 atoms, 24 k-points, further k-points of its own for the field's response): 5 s on one H100 GPU.", "pydefect, finite-size charge corrections, 9 runs: 2 to 3 s each on 4 vCPUs (AMD EPYC), summing to 26 s.", "Its runs, timed or not, include those on the perfect crystal, and any on an element, but not those behind its hull of competing phases."]}}